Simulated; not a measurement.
{"formula": "SrPd3Te", "space_group": "I4mm", "property": "optical response and colour of a metal", "method": {"name": "r²SCAN", "program": "dft", "known_error": "In our tests on 21 metals, its reflectance near 633 nm missed the measured one by 4 percentage points in the median, but by 19 to 28 in copper, TiN and AuAl₂, and in an earlier test by 38 in VN."}, "notes": ["The spectrum is that of independent particles, without local fields or spin–orbit coupling. The free electrons' damping isn't calculated, but taken as 0.1 eV. The transitions between bands are smeared by 0.1 eV, and their lifetimes, which would smooth peaks and dips, are left out.", "A reflectance is a flat surface's at normal incidence, and the colour is that of its mirror reflection in daylight. They and ε are means over polarisations. The film is free-standing and has that mean ε, and the sunlight is AM1.5G. The sphere is far smaller than the wavelength, and a value for a range is a mean over photon energy. The dip is the lowest clear local minimum from 390 to 750 nm, and its place is only rough.", "The lowest plasmon is taken as the first energy at which ε₁ rises through zero with an ε₂ under 2, or under 5 if that zero is sharp. The strongest peak of energy loss can lie far higher. Over 8 eV ε₁ often grazes zero, so the plasmon can be many eV wide, and another zero could have counted. Its energy hasn't been tested against measurement."], "values": {"unscreened_plasma_energy_of_free_electrons_eV": 3.44, "polarisation_of_plasmon_and_onset": "none, as they are those of the mean ε", "lowest_plasmon_eV": 11.88, "interband_onset_eV": null, "reflectance_percent": {"450 nm": 43, "550 nm": 49, "633 nm": 45, "650 nm": 45}, "permittivity_at_633_nm": {"ε1": 2.6, "ε2": 14}, "dip_in_reflectance": {"wavelength_nm": 690, "reflectance_percent": 44}, "interband_ε2": {"0.5 eV": 14, "0.75 eV": 17, "1 eV": 23, "1.25 eV": 24, "1.5 eV": 16, "2 eV": 14, "3 eV": 9.8, "5 eV": 4.6}, "colour_CIELAB": {"L*": 74, "a*": -2, "b*": 4, "C*": 4}, "sunlight_absorbed_by_an_opaque_piece_percent": 50, "daylight_through_a_10_nm_film_percent": 32, "width_of_hyperbolic_range_eV": 0.0, "absorption_of_a_small_sphere_in_water_um2_per_um3": {"400 to 700 nm": 21, "700 to 1350 nm": 7.4}, "mean_interband_ε2_from_800_to_2500_nm": 19}, "structure": {"cell": {"a": 4.446, "c": 10.999}, "sites": [["Sr", "2a", 0, 0, 0], ["Pd", "2a", 0, 0, 0.4071], ["Pd", "4b", 0, 0.5, 0.2631], ["Te", "2a", 0, 0, 0.6389]], "relaxed_in": "r²SCAN", "starting_structure": "a calculated one from the Alexandria database"}, "ground_state": {"method": "r²SCAN", "program": "dft", "energy_above_hull_meV_per_atom": 175, "magnetic_order": "none"}, "notes_on_the_results": {"notes": ["The free electrons' plasma energy is 3.44 eV (3.5 across c and 3.4 along c). The mean ε₁ first rises through zero at 0.73 eV, but with an ε₂ of 20 that is too damped to count as a plasmon. The lowest zero that is sharp, or has little loss, is the plasmon at 11.88 eV.", "Up to 8 eV, the mean ε₂ of the transitions between bands has local peaks of 24 at 1.2 eV and 5.4 at 5.7 eV. It is already over 1 at 0.3 eV, the lowest energy that is looked at, so no onset is given. A clear window, in which it stays under 1 just above the plasmon, is looked for only where the plasmon lies under 5 eV.", "At 633 nm, depending on the polarisation, it reflects 43% across c and 50% along c, a contrast of 6 points by the unrounded values.", "Between 0.5 and 5 eV, a small sphere of it in water absorbs with its most prominent peak at 4.30 eV, where its cross-section for each volume is 64 μm² per μm³ and ε is −0.25 + 4.5i. The sphere's plasmon needs ε₁ near −3.5 and a small ε₂.", "From 6.76 eV to 8 eV, the highest that is looked at, ε₁ is negative for one polarisation and positive for another, and that is the widest of several such stretches. But to count as hyperbolic it has to be larger in size than ε₂ in both, and no such range is 0.05 eV wide. Within that stretch it comes nearest at 7.96 eV, where ε is 1.8 + 4.6i across c and −0.66 + 3.2i along c."]}, "run_times": {"this_property": ["r²SCAN single point with independent-particle optics (5 atoms, 576 k-points, 93 bands, k·p interpolation between the k-points): 1.9 min on 4 vCPUs (Intel Xeon)."]}}